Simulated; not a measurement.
{"formula": "TiC", "space_group": "Fm-3m", "property": "relaxed structure and ground state", "method": {"name": "PBE0", "program": "dft", "in_general": "The crystal is relaxed with density functional theory in a plane-wave PAW code, using PBE0, a hybrid functional with a quarter of exact exchange, with spin. DFT starts from a learned potential's guess (PET-MAD or PET-OMat) where that lies near the starting structure, and from the starting structure too where the guess goes far. A few collinear magnetic orders are tried wherever a moment survives, and the relaxation keeps the starting symmetry unless such an order lowers it. All this is at 0 K, for perfectly ordered crystals, without zero-point energy, spin–orbit coupling, a Hubbard U or long-range dispersion forces. Here r²SCAN relaxes each crystal first and searches its magnetic orders. PBE0 then relaxes it again on a coarser k-mesh, and its energy is corrected to the usual mesh by the change that r²SCAN shows between the two. In HSE06, where we tested it, that leaves an error of about 2 meV per atom in an insulator, and up to 20 in a metal. Where both functionals give a crystal no moments and a gap of over 0.15 eV, and r²SCAN shows that the coarser mesh displaces its structure, that is corrected in the same way."}, "notes": ["PBE0 began from r²SCAN's result, and ran on a coarser k-mesh. Its energy is corrected to the usual mesh by the change that r²SCAN shows between the two, which in a metal leaves it uncertain by 5 to 20 meV per atom."], "values": {"volume_Å3_per_atom": 9.96, "density_g_per_cm3": 4.99, "band_gap_eV": 0.0, "magnetic_order": "none"}, "structure": {"cell": {"a": 4.304}, "sites": [["Ti", "4a", 0, 0, 0], ["C", "4b", 0.5, 0.5, 0.5]], "relaxed_in": "PBE0", "starting_structure": "a measured one from the Crystallography Open Database", "before_relaxation": {"space_group": "Fm-3m", "cell": {"a": 4.328}, "sites": [["Ti", "4a", 0, 0, 0], ["C", "4b", 0.5, 0.5, 0.5]]}}, "measured": ["Measured at an unlisted temperature: a = 4.328 Å (Acta Chemica Scandinavica A 32, 89, 1978; COD 9012564). The relaxed volume is 1.6% smaller."], "notes_on_the_results": {"notes": ["Relaxed TiC: space group Fm-3m, 2 atoms in the primitive cell, 9.96 Å³ per atom, 4.99 g/cm³", "Neighbours: Ti has 6 C at 2.15 Å and 12 Ti at 3.04 Å [TiC₆ octahedron]. C has 6 Ti at 2.15 Å.", "Formation energy: −0.987 eV per atom, from ω-Ti (space group P6/mmm; PBE0 puts this form 12 meV per atom lower than hcp Ti) and graphite (space group P6_3/mmc).", "Magnetism: no moments. No lower state with moments came from a search in r²SCAN, or from a start with high spins in PBE0.", "r²SCAN had relaxed the crystal to 10.13 Å³ per atom.", "Band gap (PBE0): none, so it is a metal."]}, "run_times": {"this_calculation": ["r²SCAN single point, 6 runs (2 atoms): from 3 s (13×13×13 k-mesh) to 6 s (14×14×14 k-mesh, spin-polarised, light settings) on 4 vCPUs, summing to 26 s.", "r²SCAN relaxation, 2 runs (2 atoms): 6 s (16×16×16 k-mesh, 5 steps) and 10 s (22×22×22 k-mesh, 4 steps) on 4 vCPUs (Intel Xeon).", "PBE0 single point, 3 runs (2 atoms, 13×13×13 k-mesh): from 26 s to 62 s (spin-polarised) on 16 vCPUs, summing to 2.3 min.", "PBE0 relaxation (2 atoms, 13×13×13 k-mesh, 4 steps): 68 s on 16 vCPUs (Intel Xeon).", "Together these used 58 vCPU-minutes."]}}